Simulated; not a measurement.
{"formula": "Y2VIr4Si3", "space_group": "P-4m2", "property": "relaxed structure and formation energy", "method": {"name": "r²SCAN", "program": "dft", "known_error": "On magnetic metals in our tests, it missed measured formation enthalpies by 0.08 eV per atom and volumes by 2% on average. Its competing phases and elements may have used any of our builds. Put on one zero, their energies agreed within 0.13 meV per atom in nine of ten, but about one magnetic run in fifty ended in another state."}, "notes": ["A learned potential took the relaxation's first steps, and DFT finished it. No distortion of lower symmetry was looked for, except any that an order of spins or orbitals brings, so the crystal may be unstable against one.", "The values with spin–orbit coupling rest on a further run, with no atom moved and the spins started along c. All the others leave it out.", "The hull is built from a list of measured and predicted phases of these elements, in the same method. Most of those were relaxed by a learned potential and then loosely by DFT, which in a few left the potential's cell as it was.", "In our tests the cohesive energies of 22 transition metals missed by 0.4 eV per atom on average, and a compound carries its elements' errors in proportion.", "The states at the Fermi level are averaged over about 0.1 eV.", "A label such as Ir1 counts that element's sites, in the structure's order.", "Our list of phases has no other structure of this formula, so none was compared.", "r²SCAN can give a metal moments that are too large, or that the real one lacks, and can choose the wrong order."], "caution": "Some of these results are doubtful; see the notes after them.", "values": {"formation_energy_eV_per_atom": -1.076, "energy_above_hull_meV_per_atom": 0, "cohesive_energy_eV_per_atom": 6.62, "band_gap_eV": 0.0, "states_at_fermi_level_per_eV_per_atom": 0.53, "unenhanced_sommerfeld_coefficient_mJ_per_K2_per_mol_of_atoms": 1.26, "density_g_per_cm3": 10.72, "volume_Å3_per_atom": 16.76, "magnetic_order": "ferromagnetic", "kind_of_order_is_decided_in_this_method": false, "net_moment_μB_per_formula_unit": 1.25, "formation_energy_with_spin_orbit_eV_per_atom": -1.068, "band_gap_with_spin_orbit_eV": 0.0, "states_at_fermi_level_with_spin_orbit_per_eV_per_atom": 0.53, "dimensions_of_bonding": 3, "is_polar": false, "nearest_neighbours_Å": {"Ir–Si": 2.38, "V–Ir": 2.46, "Y–Ir": 3.11}, "neighbours": {"Y": "8 Ir (4 at 3.11 and 4 at 3.22 Å), 6 Si (4 at 3.12 and 2 at 3.27 Å) and 2 V at 3.27 Å [1 more Si at 3.79 Å]", "V": "4 Ir at 2.46 Å, 4 Si at 2.88 Å and 4 Y at 3.27 Å [distorted cuboctahedron]", "Ir1 and Ir2": "4 Si at 2.41 Å, 4 Ir at 2.88 Å and 4 Y at 3.22 Å", "Ir3": "3 Si (1 at 2.38 and 2 at 2.46 Å), 2 V at 2.46 Å and 4 Y at 3.11 Å", "Si1": "4 Ir at 2.46 Å, 4 V at 2.88 Å and 4 Y at 3.27 Å [distorted cuboctahedron]", "Si2": "5 Ir (1 at 2.38 and 4 at 2.41 Å) and 4 Y at 3.12 Å"}, "shortest_distances_of_other_pairs_Å": {"Si–Si": 3.87}, "lowest_mixture_of_other_formulas": [{"formula": "YIr2Si2", "space_group": "I4/mmm", "share_of_atoms": 0.542, "formation_energy_eV_per_atom": -1.175, "structure_is_from": "the Materials Project"}, {"formula": "YIr2Si", "space_group": "I4_1/amd", "share_of_atoms": 0.233, "formation_energy_eV_per_atom": -1.115, "structure_is_by_analogy": true}, {"formula": "V3Ir", "space_group": "Pm-3n", "share_of_atoms": 0.133, "formation_energy_eV_per_atom": -0.563, "structure_is_from": "the Materials Project"}, {"formula": "Y4Ir4Si3", "space_group": "C2/c", "share_of_atoms": 0.092, "formation_energy_eV_per_atom": -1.129, "structure_is_by_analogy": true}], "energy_above_that_mixture_meV_per_atom": 0}, "structure": {"cell": {"a": 4.07, "c": 10.118}, "sites": [["Y", "2g", 0, 0.5, 0.2532], ["V", "1a", 0, 0, 0], ["Ir", "1c", 0.5, 0.5, 0.5], ["Ir", "1d", 0, 0, 0.5], ["Ir", "2g", 0, 0.5, 0.8637], ["Si", "1b", 0.5, 0.5, 0], ["Si", "2g", 0, 0.5, 0.628]], "relaxed_in": "r²SCAN", "before_relaxation": {"source": "a calculated one from the Alexandria database", "space_group": "P-4m2", "cell": {"a": 4.095, "c": 10.149}, "sites": [["Y", "2g", 0, 0.5, 0.2517], ["V", "1a", 0, 0, 0], ["Ir", "1c", 0.5, 0.5, 0.5], ["Ir", "1d", 0, 0, 0.5], ["Ir", "2g", 0, 0.5, 0.8644], ["Si", "1b", 0.5, 0.5, 0], ["Si", "2g", 0, 0.5, 0.6287]]}}, "notes_on_the_results": {"notes": ["The formation energy is relative to hcp Y (ferromagnetic in r²SCAN, unlike the real metal; the moments lower that metal by about 40 meV per Y atom), bcc V, fcc Ir and diamond Si.", "The relaxed crystal is itself among the listed phases, one from Alexandria.", "The magnetic order is undecided, since the lowest states are too close to rank with confidence."]}, "run_times": {"relaxation_and_ground_state": ["The learned potential PET-OMat, first guess at the structure, which DFT may not use (10 atoms): 11 s on 4 vCPUs (AMD EPYC).", "r²SCAN single point, 3 runs (10 atoms): from 11 s (256 k-points, light settings) to 23 s (256 k-points, spin-polarised, light settings) on 4 vCPUs (AMD EPYC), summing to 49 s.", "r²SCAN single point, 8 runs (spin-polarised): from 14 s (20 atoms, 128 k-points, light settings) to 2.9 min (40 atoms, 216 k-points) on 16 vCPUs (AMD EPYC), summing to 6.7 min.", "r²SCAN relaxation, 2 runs (spin-polarised, 5 steps): 19 s (10 atoms, 256 k-points) and 2.3 min (40 atoms, 60 k-points) on 16 vCPUs (AMD EPYC).", "r²SCAN single point, 2 runs (20 atoms, 128 k-points, spin-polarised, light settings): 28 to 40 s each on 16 vCPUs (AMD EPYC).", "r²SCAN single point with band energies (10 atoms, 864 k-points, bands at 148 k-points, spin-polarised): 32 s on 16 vCPUs (AMD EPYC).", "r²SCAN single point with density of states (10 atoms, 147 k-points, 1,176-point k-mesh for the density of states, spin-polarised): 15 s on 16 vCPUs (AMD EPYC).", "r²SCAN+SOC single point with density of states (10 atoms, 147 k-points, 1,176-point k-mesh for the density of states): 37 s on 16 vCPUs (AMD EPYC).", "Together these used 3.2 vCPU-hours."]}}